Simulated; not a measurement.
{"title": "A matched pair for the selective deposition of Mo: MoOCl₄, with no inhibitor, on Cu(111) and on SiO₂", "precursor": "MoOCl₄ [tetrachlorooxomolybdenum]", "co-reactant": "H₂ [hydrogen]", "series": ["Selective deposition: MoOCl₄ [tetrachlorooxomolybdenum], with no inhibitor, on two surfaces. The first is each member in turn, and the second is amorphous SiO₂ with 4.1 OH per nm²", "Selective deposition: each precursor, with no inhibitor, on two surfaces. The first is bare Cu(111), and the second is amorphous SiO₂ with 4.1 OH per nm²"], "method": "Plane-wave PAW DFT, on periodic slabs. Learned potentials quenched any glass and proposed the poses and paths, and r²SCAN+rVV10 refined the lowest, so it gives the structures, bond lengths and charges. The other functionals' energies are single points on those structures, with hybrids only where the slab has a gap. A lower pose or path may exist, and only a few sorts of first reaction were searched.", "known_errors": "Such calculations failed our test of whether they predict a measured selectivity. A kinetic rule, which we fixed beforehand, turned their energies into a call of growth on one surface, on the other, or with no selectivity. It was right for 22 of 50 published cases (44%), where always saying “no selectivity” is right for 25. Of the 25 selective cases it got 6 and had 3 backwards, and it called 9 of the other 25 selective. Where all the functionals agreed it was right for 19 of 38. On 24 further cases it got 11, as does that same guess. This tests the slabs, the energies and that rule together, and says nothing of any one energy's accuracy. The simpler comparisons of rates that are given here weren't tested themselves, and neither they nor the methods' agreement should be read as a forecast of whether or where a film grows. Each surface is one small, ideal patch, which is taken to stay as it is. A rate is that of the most reactive site that was found, however scarce, so a face with few such sites can seem as reactive as one with many. Steps, grain boundaries, dirt, later reactions, the precursor's decomposition in the gas and the growth of nuclei are left out, so a ratio of first steps' rates isn't a film's selectivity. This method's transition states missed our check against measurements: r²SCAN+rVV10 put 18 of 19, mostly of small molecules on silicon and metals, lower against the gas than experiments do, and was off by 0.38 eV on average (76% of their mean size, or 3.7 decades in a rate at 250 °C), and rev-vdW-DF2 by 0.30 eV (59%). A second check judged r²SCAN+rVV10's mean errors by pass marks that we fixed beforehand. Its measurements are mostly of small molecules, and its desorptions mostly of weakly bound ones, near 200 K. The 55 free-energy barriers to desorption from metals were 22% off, mostly too high, which passes, but is no better than guessing one value for all (rev-vdW-DF2 was 30% off, mostly too low, and misses). Without Au and Ag r²SCAN+rVV10's error is 32%, which would miss. The 31 on bare oxides and graphite were 18% off, which passes (rev-vdW-DF2 was 29% off, and misses). The 20 prefactors of desorption were 1.5 decades off, mostly too high, which only just passes, but is no better than guessing one value for all. The 16 free-energy barriers to a first reaction on metals were 26% off, mostly too low, which misses (rev-vdW-DF2 was 26% off, mostly too low, and misses). The 14 free-energy barriers to a layer's decomposition on metals were 51% off, mostly too high, which misses, and is no better than guessing one value for all (rev-vdW-DF2 was 50% off, and misses). The worst was four times too high, in a perfect layer that left its fragments no free site, and 3 more layers gave no value. The 10 chances that a precursor reacts at a collision were 4.2 decades off, too high in 8, which misses, and is no better than guessing one value for all (rev-vdW-DF2 was 4.0 decades off, too high in 8, and misses). About half of those references are our estimates from the dose that saturates a face, whereas the calculation is for its best site. The 12 chances that H₂ or CH₄ reacts at a collision with a metal were 1.6 decades off, too high in 12, which passes (rev-vdW-DF2 was 1.0 decades off, too high in 10, and passes). The 43 full layers' densities were 27% off, which misses. On metals the outcome was right for 42 of 43 molecules that react on heating, and 18 of 27 that leave whole, which misses. Another 5 of its slowest cases hadn't ended. No rate was checked for a precursor of Mo, Ru or Hf, on a native oxide, or for any precursor on a layer. The SiO₂ slab isn't in its lowest form. The values here count from the slab as it was prepared, unless they say otherwise.", "definitions": "Energies are electronic ones, in eV, with no zero-point term. A binding energy, a top and a reaction energy count from the surface and the molecule apart, and are negative where they lie lower. A reaction's top is its highest saddle, or what stands in for one, and its products may lie higher still. Its barrier is that top above the whole molecule's bound state, as it's given. No barrier was searched between that state and the gas or a path's start, so the desorption barrier is taken as the binding's size. A reaction's values are those of the site where its path was followed, and its product may lie lower at another. A table of the fastest reaction's rates takes each method's own fastest at each temperature. A star marks what is bound to the surface, and ·H a molecule or ligand that has taken up a hydrogen.", "rates": {"about": "Rates are by transition-state theory, from each named method's energies on r²SCAN+rVV10's structures, with a value for each temperature. The spread is the range of the methods' logarithms. rev-vdW-DF2 and optB88-vdW are close kin, so their agreement shows little. Gases are ideal, with their translation, rigid rotation, symmetry number and spin. Calculated vibrations are r²SCAN+rVV10's harmonic ones, of the whole molecule and of the surface's light atoms that it engages. A small imaginary one counts as real, and any under 50 cm⁻¹ is raised to that. Estimated vibrations come from a rule of ours, which turns a gas's rigid motions into soft vibrations and is fitted to calculated ones, so their prefactors are only typical ones. On 919 calculated states, most of them outside that fit, it misses the free energy's thermal part by 12% on average (about 13-fold in a rate at 280 °C), and by far more with bulky ligands, so it's shifted to match a like calculated state where there is one. Where H₂ meets a precursor's fragment, the estimate for a top or an added product is instead the median of the like calculated ones, which misses those by 7% on average. Every site is taken to cover 0.2 nm², to match the calculated one, to ignore its neighbours and to trap each molecule that strikes it while it's empty. Desorption follows from that by detailed balance. “At once” marks a constant over kT/h, about 10¹³ s⁻¹, where this theory fails and no spread is given. A reaction's rate is how fast an unreacted site is converted for good, if that were its only reaction. A product can fall back until its by-product leaves, or until a further step uses it up, which is assumed to take a second. Only the time that a site spends unreacted is counted, so a rate can exceed that step's. An H atom that splits off an arriving molecule on a metal is assumed not to return. The rate includes the wait for a molecule, so it can't exceed the collisions, and methods that all reach that limit may still differ on the barrier. Tunnelling, other conformers and a weakly bound molecule's free gliding are left out, so the spread isn't the whole error. These are single steps on an ideal face, and not rates of growth.", "celsius": [250, 400, 550], "pressures_Pa": {"precursor": 10, "co-reactant": 100}}, "surfaces": {"Cu(111)": {"is": "bare Cu(111)", "work_function_eV": {"r²SCAN+rVV10": 4.93}}, "SiO₂": {"is": "amorphous SiO₂ with 4.1 OH per nm²", "note": "This is one patch of 1.5 nm² of one glass, whose sites differ from each other and from other patches'. It has strained small rings, and hollows about 5 Å deep.", "slab's_band_edges_from_the_vacuum_eV": {"r²SCAN+rVV10": {"highest_filled": -8.15, "lowest_empty": -1.93}, "HSE06-D3(BJ)": {"highest_filled": -9.09, "lowest_empty": -1.75}}}}, "precursor_on_the_clean_surfaces": {"Cu(111)": {"cell": "0.88 nm², 64 atoms before the gas, 4×4 k-points and 540 eV", "whole_molecule": {"held_by": "6 bonds between its Cl and the face's Cu and 1 bond between its Mo and the face's Cu", "shortest_distances_Å": {"its Cl to the face's Cu": 2.34, "its Mo to the face's Cu": 3.08}, "its_most_stretched_bond": "Mo–Cl, by 7%", "bader_charge_of_the_bound_molecule_e": -1.02, "binding_energy_eV": {"r²SCAN+rVV10": -3.01, "rev-vdW-DF2": -2.18, "optB88-vdW": -2.25, "spread": "0.83 eV (28%)"}, "vibrations": "calculated", "desorption": {"log10_prefactor_per_second_at_400_C": 16.7, "log10_rate_constant_per_second": {"r²SCAN+rVV10": [-11.0, -4.8, -0.9], "rev-vdW-DF2": [-3.0, 1.4, 4.2], "optB88-vdW": [-3.7, 0.9, 3.7], "spread": [8.0, 6.2, 5.1]}}}, "fastest_reaction_by_r²SCAN+rVV10_at_400_C": {"equation": "MoOCl₄ → MoOCl₃* + Cl*", "doubts": ["Some of these results are doubtful; see the notes after them."], "sort": "scission of its Mo–Cl bond", "lengths_at_its_top_Å": {"Mo–Cl, parting": 2.92}, "bader_charge_of_the_gas's_atoms_at_its_end_e": -1.21, "barrier_eV": {"r²SCAN+rVV10": 0.27, "rev-vdW-DF2": 0.34, "optB88-vdW": 0.35, "spread": "0.08 eV (30%)"}, "top_eV": {"r²SCAN+rVV10": -2.75, "rev-vdW-DF2": -1.84, "optB88-vdW": -1.9, "spread": "0.91 eV (33%)"}, "reaction_energy_eV": {"r²SCAN+rVV10": -3.2, "rev-vdW-DF2": -2.22, "optB88-vdW": -2.28, "spread": "0.98 eV (31%)"}, "vibrations": "calculated", "log10_prefactor_per_second_at_400_C": 12.9, "notes_on_the_results": {"doubts": ["By r²SCAN+rVV10 at 400 °C its product mostly falls back, so its rate rests on the assumed further step, and would be higher if that is quicker, as when its parts move apart on the metal or one of them desorbs."]}}, "log10_rate_of_the_fastest_reaction_per_site_per_second": {"r²SCAN+rVV10": [2.3, 1.9, 1.6], "rev-vdW-DF2": [0.9, 0.8, 0.3], "optB88-vdW": [0.7, 0.7, 0.5], "spread": [1.6, 1.2, 1.3]}}, "SiO₂": {"cell": "1.45 nm², 101 atoms before the gas, 1×1 k-points and 540 eV", "whole_molecule": {"held_by": "1 bond between its Mo and the face's O and 1 hydrogen bond between its Cl and the face's H", "shortest_distances_Å": {"its Mo to the face's O": 2.42, "its Cl to the face's H": 2.36}, "its_most_stretched_bond": "Mo–Cl, by 4%", "bader_charge_of_the_bound_molecule_e": -0.02, "binding_energy_eV": {"r²SCAN+rVV10": -0.96, "rev-vdW-DF2": -0.78, "optB88-vdW": -0.95, "HSE06-D3(BJ)": -0.97, "ωB97M-V": -0.99, "spread": "0.21 eV (22%)"}, "vibrations": "calculated", "desorption": {"log10_prefactor_per_second_at_400_C": 17.2, "log10_rate_constant_per_second": {"r²SCAN+rVV10": [9.2, 11.0, 12.1], "rev-vdW-DF2": [10.9, 12.3, 13.2], "optB88-vdW": [9.3, 11.0, 12.1], "HSE06-D3(BJ)": [9.0, 10.9, 12.0], "ωB97M-V": [8.9, 10.7, 11.9], "spread": [2.0, 1.6, 1.3]}}}, "fastest_reaction_by_r²SCAN+rVV10_at_400_C": {"equation": "O–H* + MoOCl₄ → O–MoOCl₃* + HCl", "doubts": ["Some of these results are doubtful; see the notes after them."], "sort": "exchange of its Cl with the face's O–H", "lengths_at_its_top_Å": {"O–Mo, forming": 3.18}, "barrier_eV": {"r²SCAN+rVV10": 0.66, "rev-vdW-DF2": 0.58, "optB88-vdW": 0.61, "HSE06-D3(BJ)": 0.63, "ωB97M-V": 0.68, "spread": "0.10 eV (15%)"}, "top_eV": {"r²SCAN+rVV10": -0.3, "rev-vdW-DF2": -0.2, "optB88-vdW": -0.33, "HSE06-D3(BJ)": -0.34, "ωB97M-V": -0.31, "spread": "0.14 eV (47%)"}, "reaction_energy_with_the_by_product_in_the_gas_eV": {"r²SCAN+rVV10": 0.03, "rev-vdW-DF2": 0.08, "optB88-vdW": -0.03, "HSE06-D3(BJ)": -0.04, "ωB97M-V": -0.06, "spread": "0.14 eV"}, "the_same_with_the_product_settled_to_a_lower_form_which_the_rates_do_not_use_eV": {"r²SCAN+rVV10": -0.5, "rev-vdW-DF2": -0.35, "optB88-vdW": -0.5, "HSE06-D3(BJ)": -0.54, "ωB97M-V": -0.63, "spread": "0.28 eV (56%)"}, "desorption_barrier_of_the_by_product_eV": {"r²SCAN+rVV10": 0.5, "rev-vdW-DF2": 0.4, "optB88-vdW": 0.44, "HSE06-D3(BJ)": 0.42, "ωB97M-V": 0.36, "spread": "0.14 eV (28%)"}, "vibrations": "calculated", "log10_prefactor_per_second_at_400_C": 13.0, "notes_on_the_results": {"doubts": ["Its top is that of an earlier step, on the one way that DFT traced back from its path's start, and another way might be lower."]}}, "log10_rate_of_the_fastest_reaction_per_site_per_second": {"r²SCAN+rVV10": [1.4, 1.0, 0.8], "rev-vdW-DF2": [0.5, 0.3, 0.2], "optB88-vdW": [1.8, 1.3, 1.0], "HSE06-D3(BJ)": [1.9, 1.4, 1.1], "ωB97M-V": [1.6, 1.1, 0.9], "spread": [1.4, 1.1, 0.9]}, "other_reactions": [{"equation": "O–H* + MoOCl₄ → O–MoCl₄(OH)*", "doubts": ["Some of these results are doubtful; see the notes after them."], "r²SCAN+rVV10": {"top_eV": -0.11, "reaction_energy_eV": -0.13}, "notes_on_the_results": {"doubts": ["At 400 °C its product mostly falls back.", "Its product is only a shoulder just past the saddle, and no settled form of it was found."]}}]}}, "co_reactant_on_the_clean_surface": {"Cu(111)": {"cell": "0.88 nm², 64 atoms before the gas, 4×4 k-points and 510 eV", "whole_molecule": {"held_by": "no bond or hydrogen bond, going by distances", "shortest_distances_Å": {"its H to the face's Cu": 2.99}, "bader_charge_of_the_bound_molecule_e": -0.01, "binding_energy_eV": {"r²SCAN+rVV10": -0.04, "rev-vdW-DF2": -0.04, "optB88-vdW": -0.06, "spread": "0.02 eV"}, "vibrations": "calculated", "desorption": {"log10_prefactor_per_second_at_400_C": 11.2, "log10_rate_constant_per_second": {"r²SCAN+rVV10": [11.8, 11.7, 11.6], "rev-vdW-DF2": [11.9, 11.7, 11.6], "optB88-vdW": [11.7, 11.6, 11.5], "spread": [0.2, 0.1, 0.1]}}}, "fastest_reaction_by_r²SCAN+rVV10_at_400_C": {"equation": "H₂ → H* + H*", "doubts": ["Some of these results are doubtful; see the notes after them."], "sort": "scission of its H–H bond", "lengths_at_its_top_Å": {"H–H, parting": 0.91}, "bader_charge_of_the_gas's_atoms_at_its_end_e": -0.6, "barrier_eV": {"r²SCAN+rVV10": 0.37, "rev-vdW-DF2": 0.57, "optB88-vdW": 0.68, "spread": "0.31 eV (84%)"}, "top_eV": {"r²SCAN+rVV10": 0.33, "rev-vdW-DF2": 0.53, "optB88-vdW": 0.62, "spread": "0.29 eV (88%)"}, "reaction_energy_eV": {"r²SCAN+rVV10": -0.73, "rev-vdW-DF2": -0.38, "optB88-vdW": -0.28, "spread": "0.45 eV (62%)"}, "vibrations": "calculated", "log10_prefactor_per_second_at_400_C": 9.6, "notes_on_the_results": {"doubts": ["By r²SCAN+rVV10 at 400 °C its H could return within a second, so its rate holds only if that H is carried off.", "Its reaction energy is that of a lower form of the product, to which no way was calculated."]}}, "log10_rate_of_the_fastest_reaction_per_site_per_second": {"r²SCAN+rVV10": [1.4, 2.0, 2.4], "rev-vdW-DF2": [-0.6, 0.5, 1.2], "optB88-vdW": [-1.5, -0.2, 0.6], "spread": [2.9, 2.2, 1.8]}}}, "co_reactant_on_what_the_precursor_leaves_at_250_C": {"SiO₂": {"the_fragment": "It's the product of O–H* + MoOCl₄ → O–MoOCl₃* + HCl. The fragment is taken as given. By r²SCAN+rVV10 at 250 °C and 10 Pa it forms at 10^1.4 s⁻¹ for each site. That first reaction has doubts of its own. An atom that is called the face's may be the fragment's.", "cell": "1.45 nm², 105 atoms before the gas, 1×1 k-points and 540 eV", "whole_molecule": {"held_by": "no bond or hydrogen bond, going by distances", "shortest_distances_Å": {"its H to the face's Cl": 3.47}, "bader_charge_of_the_bound_molecule_e": 0.0, "binding_energy_eV": {"r²SCAN+rVV10": -0.02, "rev-vdW-DF2": -0.02, "optB88-vdW": -0.03, "HSE06-D3(BJ)": -0.04, "ωB97M-V": -0.03, "spread": "0.02 eV"}, "vibrations": "calculated", "desorption": {"log10_prefactor_per_second_at_400_C": 11.1, "log10_rate_constant_per_second": {"r²SCAN+rVV10": [12.0, 11.8, 11.6], "rev-vdW-DF2": [11.9, 11.8, 11.6], "optB88-vdW": [11.9, 11.7, 11.6], "HSE06-D3(BJ)": [11.8, 11.7, 11.5], "ωB97M-V": [11.9, 11.7, 11.6], "spread": [0.2, 0.1, 0.1]}}}, "fastest_reaction_by_r²SCAN+rVV10_at_400_C": {"equation": "MoOCl₃* + H₂ → MoHOCl₂* + HCl", "sort": "transfer of its hydrogen to the fragment's Cl", "lengths_at_its_top_Å": {"H–H, parting": 0.79, "H–Cl, forming": 2.05, "Mo–H, forming": 2.06}, "barrier_eV": {"r²SCAN+rVV10": 1.24, "rev-vdW-DF2": 1.26, "optB88-vdW": 1.28, "HSE06-D3(BJ)": 1.26, "ωB97M-V": 1.21, "spread": "0.07 eV (6%)"}, "top_eV": {"r²SCAN+rVV10": 1.21, "rev-vdW-DF2": 1.24, "optB88-vdW": 1.25, "HSE06-D3(BJ)": 1.22, "ωB97M-V": 1.18, "spread": "0.07 eV (6%)"}, "reaction_energy_with_the_by_product_in_the_gas_eV": {"r²SCAN+rVV10": 1.04, "rev-vdW-DF2": 1.02, "optB88-vdW": 1.09, "HSE06-D3(BJ)": 0.84, "ωB97M-V": 0.74, "spread": "0.35 eV (34%)"}, "desorption_barrier_of_the_by_product_eV": {"r²SCAN+rVV10": 0.39, "rev-vdW-DF2": 0.35, "optB88-vdW": 0.45, "HSE06-D3(BJ)": 0.42, "ωB97M-V": 0.39, "spread": "0.10 eV (26%)"}, "vibrations": "calculated", "log10_prefactor_per_second_at_400_C": 8.9}, "log10_rate_of_the_fastest_reaction_per_site_per_second": {"r²SCAN+rVV10": [-8.8, -6.0, -4.2], "rev-vdW-DF2": [-9.0, -6.2, -4.3], "optB88-vdW": [-9.1, -6.2, -4.4], "HSE06-D3(BJ)": [-8.8, -6.0, -4.2], "ωB97M-V": [-8.5, -5.8, -4.0], "spread": [0.6, 0.4, 0.4]}, "other_reactions": [{"equation": "MoOCl₃* + H₂ → MoHCl₃(OH)*", "r²SCAN+rVV10": {"top_eV": 2.19, "reaction_energy_eV": 1.09}, "notes_on_the_results": {"doubts": ["At 400 °C its product mostly falls back."]}}]}}, "comparison": {"about": "These are calculated steps on ideal slabs, and no forecast of whether or where a film grows, even where the methods agree. A rule that we built on such steps called 22 of 50 published cases of selective deposition rightly (44%), where always saying “no selectivity” gets 25. What follows comes from the same states as the rates above. The precursor's uptake is how often an empty site gains it for at least a second. Where the bound molecule stays that long, every collision is assumed to count, less any that a calculated saddle before that state turns back. Otherwise it's the collisions times the chance of its likeliest reaction that leaves its central atom there. It has a range where a product can fall back or carry that atom off, or where the whole molecule, if it ignored its neighbours, would fill most sites but leaves within a second, as the further step that uses that state up takes a second or no time. Where r²SCAN+rVV10 has a by-product leave within that second, its calculated exit is the further step, and gives no range.", "log10_of_the_precursor's_uptake_on_Cu(111)_over_that_on_SiO₂": {"r²SCAN+rVV10": [2.7, 3.1, 3.3], "rev-vdW-DF2": [3.6, 3.1, "0.4 to 3.8"], "optB88-vdW": [2.4, 2.4, "-0.1 to 3.0"], "spread": [1.2, 0.7, 3.4]}, "at_400_C": "By r²SCAN+rVV10, on Cu(111) the precursor binds by 3.0 eV and stays, and is assumed to be taken up at every collision, which is an upper limit, as any barrier on its way in is left out. On SiO₂ the precursor is taken up by reacting (O–H* + MoOCl₄ → O–MoOCl₃* + HCl), at about 10^1 s⁻¹. On SiO₂ that reaction may have an easier way than the one that is given, so the rate may be too low. Its calculated uptake is at least tenfold faster on Cu(111) by all 3 methods. It's over 1 s⁻¹ on both by all 3 methods."}, "run_times": {"about": "Measured hours of all the calculations that this pair draws on, most of which other records share. A card is a GPU.", "programs": ["dft", "dft", "PET-MAD-S 1.6.0", "dft-python", "simple-dftd3 1.7"], "r²SCAN+rVV10": {"core_hours": 364.47}, "rev-vdW-DF2": {"core_hours": 23.44}, "optB88-vdW": {"core_hours": 26.76}, "HSE06-D3(BJ)": {"core_hours": 8.16, "card_hours": 0.06}, "ωB97M-V": {"core_hours": 15.48, "card_hours": 0.13}, "searches, and other runs": {"core_hours": 179.56, "card_hours": 0.09}}}